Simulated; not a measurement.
{"formula": "TbMnO3", "space_group": "Pnma", "property": "the electronic and static permittivities, Born charges and optical vibrations at Γ", "method": {"name": "the dielectric response, starting from the crystal as relaxed in BLYP", "program": "our DFT code", "run_in": "BLYP", "as_run": ["Our DFT code calculated the response to a field and the vibrations at Γ by perturbation theory in BLYP, for the relaxed crystal, in its magnetic order and averaged over that order's domains."], "by_quantity": ["birefringence: BLYP, of the electrons alone, at long wavelengths; in size", "refractive index: BLYP, of the electrons alone, at long wavelengths"], "in_general": "Perturbation theory gives the electronic permittivity and, except in most magnets, the Born charges. Where it can't take the ground state's functional, another stands in. Harmonic vibrations give the ions' part. Against measurements, r²SCAN's electronic permittivity was typically 5% off (HSE06's 2%), at worst 31% high or 66% low, and the top frequency 3%. Across 120 crystals, r²SCAN's static permittivity was typically 4% off below 20, and 21% above. Our DFT code gives the electrons' response and force constants. A repeat uses VASP. Our own scripts take slopes where runs give only forces or Berry phases, impose symmetry and sum rules, find the modes, and apply Gonze and Lee's formulas.", "caveats": ["In our tests r²SCAN's ε∞ was 7% above measurement in GaAs, but 29% in Cu₂O, whose band edge has d states.", "Our PAW files hold the 4f electrons of Tb in the core, as those of a trivalent ion, so its 4f moments and levels are left out unless a method treats that shell by name."]}, "notes": ["Our DFT code calculated the response to a field and the vibrations at Γ by perturbation theory in BLYP, for the relaxed crystal, in its magnetic order and averaged over that order's domains."], "caution": "Some of these results are doubtful; see the notes after them.", "values": {"electronic_permittivity": 7.29, "static_permittivity": 24.2, "refractive_index": 2.7, "birefringence": 0.185, "lowest_optical_vibration_at_Γ_in_cm⁻¹": 54, "highest_vibration_at_Γ_without_the_longitudinal_shift_in_cm⁻¹": 602, "highest_vibration_at_Γ_with_the_longitudinal_shift_in_cm⁻¹": 634}, "structure": {"cell": {"a": 6.05, "b": 7.42, "c": 5.373}, "sites": [["Tb", "4c", 0.0887, 0.25, 0.484], ["Mn", "4a", 0, 0, 0], ["O", "4c", 0.4627, 0.25, 0.6123], ["O", "8d", 0.1645, 0.5529, 0.7036]], "relaxed_in": "BLYP", "starting_structure": "a measured one from the Crystallography Open Database"}, "notes_on_the_results": {"notes": ["Electronic permittivity ε∞, with the ions held: 7.65 along a, 6.66 along b and 7.55 along c, with a mean of 7.29. Well below the gap and above the vibrations, the mean gives a refractive index of 2.700, and the birefringence is 0.185. In BLYP, whose gaps are usually too narrow, the least direct gap is only 0.98 eV, so the index and the figures that follow from it may be too large. In our tests r²SCAN's ε∞ was 7% above measurement in GaAs, but 29% in Cu₂O, whose band edge has d states.", "Born charges in e, as means over directions: Tb +3.87 (principal values +3.57, +3.77 and +4.28), Mn +3.55 (principal values +2.71, +3.88 and +4.05), O1 −2.43 (principal values −3.52, −2.10 and −1.65), O2 −2.50 (principal values −3.29, −2.20 and −2.00).", "Static permittivity, with the ions free and the cell held: 22.1 along a, 22.2 along b and 28.4 along c, with a mean of 24.2. Of the 16.9 that the ions add to the mean, 3.98 comes from the vibration at 178 cm⁻¹ (kinetic energy 35% O, 33% Mn and 32% Tb), 2.94 from that at 213 cm⁻¹ (53% O, 30% Mn and 17% Tb) and 1.97 from that at 141 cm⁻¹ (42% Mn, 32% Tb and 26% O). The lowest vibration that adds 0.1 or more is at 72 cm⁻¹ (70% Tb and 24% Mn), and adds 0.18. The polar vibrations' mean frequency, weighted by what each adds and taken over inverse squares, is 185 cm⁻¹.", "Optical vibrations at Γ, without the longitudinal shift, run from 54 to 602 cm⁻¹, and number 57. The lowest one's kinetic energy is 68% Tb and 28% Mn, and the highest one's 99% O. With the field that a long polar wave brings, the highest frequency in any direction is 634 cm⁻¹, and that vibration's kinetic energy is 80% O and 18% Mn."], "on_the_method": {"caveats": ["In BLYP, whose gaps are usually too narrow, the least direct gap is only 0.98 eV, so the index and the figures that follow from it may be too large."]}}, "run_times": {"this_calculation": ["Our DFT code, BLYP DFPT Γ-point phonons, permittivity and Born charges with their ground state (40 atoms, 48 k-points, 192-point k-mesh for the field's response in a reduced basis, spin-polarised): 54 min on 32 vCPUs (AMD EPYC)."]}}